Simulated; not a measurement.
{"material": "amorphous As₄₂Ge₁₃Se₄₅", "nominal_atomic_percent": {"As": 42.0, "Ge": 13.0, "Se": 45.0}, "how_its_cells_were_made": "A learned potential (a NEP) cooled 6 melts of about 100 atoms (starting temperature 1200 K) at 0.7 K/ps, under 0.3 GPa, and another, PET-MAD, annealed them. VASP, in r²SCAN+rVV10 without spin, then relaxed each glass's atoms and volume at 0 K. The melts were cooled under a load, which was chosen to bring six trial glasses near their measured densities. So fast a quench leaves more disorder than a real glass has, and the composition may really crystallise or unmix.", "cell": "Number 1 of 6. One cell's values scatter about the glass's.", "atoms_in_the_cell": {"As": 42, "Ge": 13, "Se": 45}, "structure": {"method": "A learned potential's quench, last relaxed in r²SCAN+rVV10 by our DFT code.", "cubic_cell_side_angstrom": 14.116, "positions_angstrom": {"As": [[3.79, 2.51, 5.18], [0.74, 4.41, 5.64], [5.6, 11.84, 2.4], [6.55, 9.55, 2.2], [11.81, 11.37, 13.64], [5.31, 13.78, 12.72], [6.22, 1.96, 11.86], [3.02, 11.38, 11.47], [13.62, 5.02, 3.58], [9.84, 2.81, 6.24], [8.52, 8.98, 7.41], [11.48, 3.82, 3.64], [11.16, 2.49, 9.78], [12.77, 7.06, 4.81], [7.68, 13.0, 3.02], [4.72, 11.63, 4.69], [11.37, 11.44, 6.94], [4.67, 6.11, 13.04], [8.12, 2.65, 0.87], [12.98, 4.52, 10.95], [13.14, 3.45, 7.22], [0.48, 2.67, 10.73], [2.35, 4.55, 13.14], [11.87, 8.85, 13.68], [7.07, 1.18, 3.93], [13.11, 0.94, 9.74], [8.02, 11.42, 13.46], [0.39, 4.44, 9.03], [2.67, 1.74, 13.89], [6.4, 3.02, 7.36], [9.63, 8.1, 10.99], [9.35, 11.11, 8.33], [9.55, 8.68, 0.43], [5.19, 10.9, 8.33], [8.71, 6.56, 12.74], [13.95, 1.13, 7.39], [2.97, 10.24, 9.2], [7.66, 3.79, 5.41], [4.38, 4.35, 6.79], [5.13, 6.08, 5.1], [5.64, 1.02, 6.01], [10.41, 7.74, 2.56]], "Ge": [[10.66, 7.85, 7.64], [3.63, 9.41, 4.34], [1.44, 11.87, 2.98], [10.5, 5.32, 1.87], [2.82, 13.58, 8.81], [7.59, 8.21, 9.58], [4.91, 5.47, 10.67], [0.76, 10.55, 12.03], [2.62, 2.98, 1.94], [8.34, 11.46, 4.83], [1.81, 7.32, 11.25], [9.63, 3.32, 13.05], [13.79, 0.93, 2.07]], "Se": [[6.12, 9.93, 10.36], [11.41, 4.71, 13.87], [12.48, 9.41, 7.53], [4.16, 8.0, 6.25], [13.38, 12.85, 2.99], [9.98, 11.58, 12.07], [3.32, 8.1, 12.9], [10.65, 10.88, 4.71], [2.29, 11.62, 0.74], [5.18, 13.27, 8.89], [2.13, 5.21, 1.3], [3.0, 6.32, 9.48], [7.24, 9.35, 4.51], [9.32, 0.95, 4.82], [7.52, 6.18, 5.67], [13.12, 12.07, 11.7], [9.29, 10.97, 1.38], [0.55, 6.77, 6.24], [7.93, 12.43, 6.97], [1.15, 1.98, 3.57], [8.16, 4.82, 1.93], [2.92, 13.18, 4.28], [4.13, 0.02, 0.7], [4.42, 3.05, 10.64], [0.39, 5.84, 12.54], [6.65, 7.77, 12.76], [11.02, 6.03, 6.14], [12.58, 8.57, 1.88], [10.52, 1.45, 11.87], [2.2, 1.53, 7.84], [10.71, 6.51, 9.59], [8.43, 4.54, 11.39], [0.13, 8.8, 10.53], [4.71, 3.19, 3.05], [1.71, 11.73, 7.85], [7.49, 13.76, 13.8], [4.44, 8.39, 2.36], [9.54, 1.46, 8.3], [1.26, 9.74, 4.08], [0.82, 9.78, 0.18], [11.58, 1.79, 2.29], [0.39, 0.97, 13.93], [6.01, 3.19, 13.91], [2.18, 13.61, 11.1], [6.59, 6.07, 9.04]]}}, "density": {"method": "The volume that VASP's r²SCAN+rVV10 gave after the learned potential's quench.", "known_error": "It was about 4% under the measured density in 32 chalcogenide glasses and films.", "g_per_cm3": 4.51}, "thermal_conductivity": {"method": "Calculated by the harmonic theory of Allen and Feldman, in r²SCAN+rVV10 without spin, by our plane-wave PAW DFT code. That relaxed the cell's atoms again at its volume, to 0.003 eV/Å, and found its force constants by perturbation theory, at 300 eV and Γ. They were interpolated to 4×4×4 wavevectors, with the long-ranged forces of the Born charges. A mode's diffusivity sums its couplings to the others by the heat flux, and we gave that sum's delta function a Gaussian's standard deviation of 0.43 meV, which is four spacings of the lower half of the modes. The modes have Bose–Einstein statistics, and the structure is frozen at every temperature. Anharmonicity, the long free paths of sound waves, any electrons' heat and a film's interfaces are left out.", "known_error": "It usually reads low, and it failed its check on changes. For about 35 chalcogenide glasses and films at room temperature, it gave a median of about 0.75 of the measured value, and 0.6 to 1.15 for eight in ten. Most bulk selenides read about 0.7, as did Ge₂Sb₂Te₅, the best-measured film, while one laboratory's films and two Te-rich glasses mostly read high. It followed the changes among bulk Ge–Ga–Se glasses, but among like tellurides it did worse than assuming none. Other temperatures are unchecked, and many such glasses soften or crystallise below 600 K.", "at_300_k_w_per_m_k": 0.154, "along_x_y_and_z_at_300_k_w_per_m_k": [0.155, 0.177, 0.129], "by_temperature_w_per_m_k": {"100 K": 0.138, "150 K": 0.147, "200 K": 0.151, "250 K": 0.153, "300 K": 0.154, "400 K": 0.155, "500 K": 0.156, "600 K": 0.156}}, "dielectric_response": {"method": "Perturbation theory in r²SCAN+rVV10 by our DFT code, on one shifted k-point, with the ions' part from the harmonic modes at Γ. One soft mode can dominate that part in a cell.", "known_error": "These weren't checked against measurements, and defect levels in a quenched cell's gap can inflate them. In 99 chalcogenide cells the electronic constant was a median 6% above that of a method in VASP, and the static one 9%.", "electronic_dielectric_constant": 8.95, "static_dielectric_constant": 11.8, "mean_born_charges_e": {"As": 0.69, "Ge": 2.29, "Se": -1.31}}, "run_times": ["r²SCAN+rVV10 relaxation, perturbation theory with a field and Allen–Feldman sums in our DFT code (100 atoms): 995 s on 16 vCPUs (AMD EPYC)."]}